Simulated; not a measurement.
{"formula": "Ca2NiN2", "space_group": "I4/mmm", "property": "lattice thermal conductivity", "of": {"temperature_K": 300}, "method": {"name": "the phonons' Boltzmann equation with three-phonon, four-phonon and isotope scattering but none by spins, and wave-like tunnelling between branches, on forces from r²SCAN", "program": "The DFT code, phono3py 4.13 and FourPhonon 1.3, with our own scripts for the force constants", "known_error": "In our test of r²SCAN near 300 K on 44 crystals that are bonded in three dimensions, it lay typically 13% above single crystals' measured values and 50% above polycrystals', and one in ten was off by a factor of 2. None of those was a metal or a magnet, or held hydrogen."}, "notes": ["The crystal is taken as perfectly ordered, and any mixing of its elements on one kind of site, as in a solid solution, would usually lower the conductivity, and greatly if their masses differ widely.", "The conductivity is a mean over directions, for the perfect lattice as it is at 0 K, whether or not that survives to this temperature.", "The force constants were fitted to the forces in 62 randomly displaced supercells, with Born charges found by perturbation theory with PBEsol+U, on the crystal as relaxed in that, with a U of 6.2 eV on Ni.", "The strongest bonds set the cubic forces' share, which says little of a loosely held atom.", "The carriers' medians are weighted by the heat that each mode carries, and that of the free path needn't be the product of the other two. These medians follow whichever modes still carry the heat, so more scattering can raise them.", "Branches are counted from the lowest at each wavevector.", "The phonons' mesh has 2,890 wavevectors, and a listed mode's share of the heat is that of all its equivalent wavevectors together. The modes nearest Γ also stand for the longer waves that the mesh misses, so their shares, and those of the lowest frequencies, depend on the mesh.", "Tunnelling between branches is in the conductivity, and is left out of the shares of the heat and of the medians.", "The grains' walls are taken to scatter every phonon. The values by axis within one grain have the bulk crystal's tunnelling.", "The heat capacity and the diffusivity too are the vibrations' alone.", "Wavevectors q are in the reciprocal axes of the conventional cell.", "The remaining notes are on the crystal's structure and ground state.", "r²SCAN can choose the wrong magnetic order, or give one to a crystal that really has none."], "caution": "The crystal's structure or ground state is in some doubt; see the notes after the results.", "structure": {"cell": {"a": 3.558, "c": 12.069}, "sites": [["Ca", "4e", 0, 0, 0.3476], ["Ni", "2a", 0, 0, 0], ["N", "4e", 0, 0, 0.1444]], "relaxed_in": "r²SCAN", "starting_structure": "a measured one from the Crystallography Open Database"}, "values": {"conductivity_W_per_m_K": 14, "conductivity_by_axis_W_per_m_K": {"a": 12, "b": 12, "c": 18}, "isotopically_pure_conductivity_W_per_m_K": 15, "conductivity_in_100_nm_grains_W_per_m_K": 9.7, "conductivity_by_axis_within_one_100_nm_grain_W_per_m_K": {"a": 8.2, "b": 8.2, "c": 13}, "frequency_below_which_heat_is_carried_in_100_nm_grains_cm-1": {"50%": 129, "90%": 248}, "percent_of_heat_by_the_lowest_three_branches_in_100_nm_grains": 67, "lattice_thermal_diffusivity_mm2_per_s": 6.4, "isochoric_heat_capacity_MJ_per_m3_K": 2.23, "heat_carriers": {"median_free_path_nm": 33, "median_speed_km_per_s": 3.3, "median_lifetime_ps": 9.4, "percent_of_heat_capacity_that_carries_half_the_heat": 3.3}, "frequency_below_which_heat_is_carried_cm-1": {"50%": 111, "90%": 218}, "percent_of_heat_by_frequency_cm-1": {"0 to 50": 18, "50 to 100": 25, "100 to 150": 30, "150 to 200": 15, "200 to 250": 5, "250 to 300": 3, "over 300": 4}, "percent_of_heat_by_branch": {"1": 30, "2": 21, "3": 25, "4": 6, "5": 6, "6": 1, "7 to 15": 11}, "modes_that_carry_the_most_heat": [{"branch": 3, "at": "q = (1/17, 0, 0)", "equivalent_wavevectors": 4, "frequency_cm-1": 36, "speed_km_per_s": 6.5, "lifetime_ps": 83, "percent_of_heat": 3.5}, {"branch": 2, "at": "q = (1/17, 1/17, 0)", "equivalent_wavevectors": 4, "frequency_cm-1": 29, "speed_km_per_s": 3.7, "lifetime_ps": 250, "percent_of_heat": 2.9}, {"branch": 1, "at": "q = (1/17, 1/17, 1/5)", "equivalent_wavevectors": 8, "frequency_cm-1": 35, "speed_km_per_s": 3.6, "lifetime_ps": 110, "percent_of_heat": 2.2}, {"branch": 3, "at": "q = (1/17, 0, 1/5)", "equivalent_wavevectors": 8, "frequency_cm-1": 52, "speed_km_per_s": 6.8, "lifetime_ps": 26, "percent_of_heat": 2.1}, {"branch": 1, "at": "q = (1/17, 0, 0)", "equivalent_wavevectors": 4, "frequency_cm-1": 18, "speed_km_per_s": 3.3, "lifetime_ps": 160, "percent_of_heat": 1.8}, {"branch": 2, "at": "q = (1/17, 0, 1/5)", "equivalent_wavevectors": 8, "frequency_cm-1": 34, "speed_km_per_s": 4.4, "lifetime_ps": 30, "percent_of_heat": 1.0}, {"branch": 3, "at": "q = (2/17, 0, 1/5)", "equivalent_wavevectors": 8, "frequency_cm-1": 77, "speed_km_per_s": 6.0, "lifetime_ps": 19, "percent_of_heat": 0.9}, {"branch": 1, "at": "q = (0, 0, 1/5)", "equivalent_wavevectors": 2, "frequency_cm-1": 18, "speed_km_per_s": 3.2, "lifetime_ps": 160, "percent_of_heat": 0.8}], "heat_capacity_weighted_anharmonic_linewidth_percent_of_frequency": 1.1, "cubic_forces_at_classical_thermal_displacements_percent_of_harmonic": 19, "four_phonon_percent_of_heat_carrying_phonons_scattering": 7, "tunnelling_percent_of_conductivity": 1}, "ground_state": {"method": "r²SCAN", "program": "dft", "energy_above_hull_meV_per_atom": 0, "magnetic_order": "antiferromagnetic"}, "notes_on_the_results": {"notes": ["The forces are those of the antiferromagnetic state that was calculated, at 0 K. Its spins then have less symmetry than the crystal, so the fit averages the force constants over their domains, and misses the harmonic forces by 1.1%. Heat that the spins carry is left out, and so is their scattering of phonons. That scattering would lower the lattice's part, above all where the spins are disordered. In our test at 300 K, MnF₂, MnO and MnTe, and NiO and Fe₂O₃ with a U, came out at 0.7 to 1.4 times their measured conductivities, but Cr₂O₃ at 3.4 times.", "The conductivity would be 9% higher without four-phonon scattering, and 2% lower in the relaxation-time approximation.", "Our own correction for the longest sound waves, which phono3py's mesh samples poorly, gives 7% of the conductivity.", "By the fitted force constants, the lowest optical mode at Γ is 171 cm⁻¹, moving the atoms mostly perpendicular to c, with 85% of its kinetic energy on Ca and 15% on N; and the lowest mode of the waves that double the cell, at the zone-boundary point q = (0, 0, 1), is 82 cm⁻¹, moving the atoms mostly perpendicular to c, with 75% of its kinetic energy on Ca and 25% on N.", "A separate calculation of its harmonic spectrum, by frozen waves, found no imaginary mode at its own wavevectors.", "The remaining notes are on the crystal's structure and ground state.", "Without a U, the gap in r²SCAN of a compound with moments on an open d shell can be several times too narrow."]}, "run_times": {"this_property": ["Drawing of randomly displaced supercells: 1 s on 4 vCPUs (Intel Xeon).", "r²SCAN single point, 66 runs (spin-polarised): from 14 s (30 atoms, 18 k-points) to 65 s (50 atoms, 24 k-points) on 16 vCPUs (AMD EPYC), summing to 28 min.", "PBEsol+U single point, 2 runs (10 atoms, spin-polarised): 8 s (75 k-points) and 12 s (256 k-points) on 4 vCPUs (AMD EPYC).", "PBEsol+U relaxation (10 atoms, 75 k-points, spin-polarised, 6 steps): 12 s on 4 vCPUs (AMD EPYC).", "PBEsol+U single point with band energies (10 atoms, 256 k-points, bands at 166 k-points, spin-polarised): 17 s on 16 vCPUs (AMD EPYC).", "PBEsol+U single point with band energies, 2 runs (10 atoms, 256 k-points, spin-polarised): 12 s (bands at 8 k-points) and 15 s (bands at 29 k-points) on 4 vCPUs (AMD EPYC).", "PBEsol+U DFPT permittivity and Born charges with their ground state (10 atoms, 160 k-points, 320-point k-mesh for the field's response in a reduced basis, 1,440-point k-mesh for the sum of the electric susceptibility, spin-polarised): 3.0 min on 16 vCPUs (AMD EPYC).", "phono3py and FourPhonon, phonon Boltzmann transport with three-phonon scattering and randomly sampled four-phonon processes, after a fit of force constants to given forces (5 atoms, 2,890 three-phonon q-points): 2.5 min on 16 vCPUs (AMD EPYC).", "Together these used 9.1 vCPU-hours."]}}